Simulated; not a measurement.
{"formula": "AcRhPuO6", "space_group": "P312", "property": "effective masses", "method": {"name": "r²SCAN without spin–orbit coupling or phonons, as the bare bands' conductivity masses, averaged over each edge's carriers at 300 K", "program": "The DFT code and BoltzTraP2 26.3.1"}, "notes": ["A carrier's mass is the harmonic mean over directions.", "The distance to the next band is the least at one k-point, among the states within 0.1 eV of the edge.", "The masses are averaged over magnetic domains.", "A density-of-states mass is that of one band with both spins which would hold as many carriers.", "The moments are held in their order, which a real crystal may have lost at 300 K. Another order, even of nearly the same energy, can halve or double a heavy mass.", "Values are capped at 50 mₑ. A heavier mass is only rough, and the interpolation's noise can make it far too light.", "In reality an actinide's 5f bands are much changed by spin–orbit coupling and by correlation, which are left out, so the figures for any edge that is made of them are only a rough guide.", "Coordinates of k are in the reciprocal axes of the conventional cell.", "The remaining notes are on the crystal's structure and ground state.", "A partly filled 5f shell has several states in r²SCAN, and a calculation can end in one that is up to 0.1 eV per atom above the lowest, with another gap and another ranking of the magnetic orders.", "r²SCAN puts the filled 5f levels of plutonium too high and the empty ones too low, so the real gap may be much wider than r²SCAN's, as it was by 1.5 to 2 eV in our tests of three dioxides.", "r²SCAN can choose the wrong magnetic order, or give one to a crystal that really has none."], "caution": "Some of these results are doubtful; see the notes after them.", "structure": {"cell": {"a": 5.294, "c": 5.599}, "sites": [["Rh", "1a", 0, 0, 0], ["Ac", "1d", "1/3", "2/3", 0.5], ["Pu", "1e", "2/3", "1/3", 0], ["O", "6l", 0.3249, 0.0217, 0.7929]], "relaxed_in": "r²SCAN", "starting_structure": "a calculated one from the Alexandria database"}, "values": {"electron_mass_mₑ": 15, "electron_masses_by_direction_mₑ": {"in the ab plane": 11, "along c": "over 50"}, "electron_density_of_states_mass_mₑ": 11, "effective_density_of_conduction_states_at_300_K_per_cm3": 9.5e+20, "conduction_bottom_at": "near k = (0.56, −0.13, 0.24)", "distance_to_the_next_conduction_band_of_its_spin_eV": 0.01, "distance_to_the_conduction_bottom_of_the_other_spin_eV": 0.72, "hole_mass_mₑ": 4.9, "hole_masses_by_direction_mₑ": {"in the ab plane": 4.1, "along c": 8.2}, "hole_density_of_states_mass_mₑ": 5.0, "effective_density_of_valence_states_at_300_K_per_cm3": 2.8e+20, "valence_top_at": "near k = (0.14, 0, 0.5)", "distance_to_the_next_valence_band_of_its_spin_eV": 0.12, "distance_to_the_valence_top_of_the_other_spin_eV": 0.24}, "ground_state": {"method": "r²SCAN", "program": "dft", "energy_above_hull_meV_per_atom": 70, "magnetic_order": "ferromagnetic", "kind_of_order_is_decided_in_this_method": false}, "notes_on_the_results": {"notes": ["Electrons, whose edge lies at a point near k = (0.56, −0.13, 0.24): 11.1 mₑ in the ab plane and 65 along c, with a harmonic mean of 15.4. Their density-of-states mass, that of one band with both spins which would hold as many carriers as all their valleys do, is 11.3 mₑ. At the edge's own wavevector, the next band of its spin lies 0.21 eV higher. Among the states within 0.1 eV of the edge, that vertical distance falls to about 0.01 eV. The other spin's edge lies about 0.72 eV higher.", "HSE06 puts the conduction bottom at M, so the electrons' masses may differ from these.", "The gap of these bands, 0.55 eV, is well under HSE06's, 1.78, so their edges may be other states than the real ones, or have other shapes.", "The remaining notes are on the crystal's structure and ground state.", "The ground state's moments on plutonium are the spins alone, without the orbital moments that spin–orbit coupling brings. The real moments on plutonium, and their order, may be quite different, or they may vanish.", "The magnetic order is undecided, since the lowest states are too close to rank with confidence.", "A distortion to a lower symmetry strains the crystal by up to 0.2% and shifts atoms by up to 0.04 Å, which is averaged out in the structure that is given."], "on_the_method": {"known_error": "We have no test on magnets or on bands as narrow as its electrons' and holes', whose masses depend strongly on the functional, and whose real carriers often hop as small polarons."}}, "run_times": {"this_property": ["r²SCAN single point with band energies, 7 runs (9 atoms, 300 k-points, spin-polarised): from 28 s (bands at 116 k-points) to 2.1 min (bands at 320 k-points) on 16 vCPUs, summing to 8.2 min.", "BoltzTraP2, band interpolation and Boltzmann transport (9 atoms, 7 bands, 381 irreducible k-points): 8 s on 4 vCPUs (Intel Xeon).", "Together these used 2.2 vCPU-hours."]}}